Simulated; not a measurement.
{"reaction": "TaCl4(NEtMe) → TaCl3(NEtMe) + Cl", "what": "Loss of Cl from tetrachloro(ethylmethylamido)tantalum as a radical, in the gas", "ligands": {"NEtMe": "ethylmethylamido"}, "about": "Each species is calculated as one uncharged molecule in vacuum, in its lowest form found, whatever its form in a real solid, liquid or vapour. Molecules are chosen to fill series, and some have never been made.", "series": ["Loss of Cl from TaCl4Z as a radical, in the gas"], "method": {"program": "The DFT code, in Gaussian basis sets, with all electrons and scalar relativity (X2C).", "structures": "Shapes, conformers and spins were searched with the learned potential OrbMol-v2. The lowest few of each spin were then relaxed in PBE0-D3(BJ), which also gave the harmonic vibrations. That used x2c-TZVPPall on C and H, and the energies' basis on other atoms.", "energies": "Single points on those structures, each with a search for lower electronic states, in x2c-TZVPPall (quadruple zeta from K on) with added diffuse functions, and with no counterpoise correction. Open shells are unrestricted, and so is a singlet where that lowers it. Each species has the spin that is lowest in ωB97M-V, which is the main method. ωB97M(2) is a double hybrid. Its second-order term can fail badly for a partly filled d shell, above all in the first row.", "CCSD(T)": "On restricted Hartree–Fock orbitals, in x2c-TZVPPall, plus MP2's change on going to x2c-QZVPPall with added diffuse functions. Hf to Hg instead have cc-pwCVTZ-PP and cc-pwCVQZ-PP, with core potentials. The valence is correlated, with any shells just under it, and the rest is frozen. It isn't extrapolated to a complete basis.", "thermal_terms": "An ideal gas at 1 bar, of rigid rotors with PBE0-D3(BJ)'s unscaled harmonic vibrations. The entropy of modes under about 100 cm⁻¹ is damped by Grimme's formula. Only one conformer counts, so entropies and free energies of floppy molecules are rough. All the methods share these terms, and the spin–orbit shift.", "charges_and_bond_orders": "Intrinsic charges and spin populations come from the DFT code's own form of intrinsic atomic orbitals, and bond orders are Wiberg–Mayer indices in similar orbitals.", "spin_orbit_coupling": "Its shift is that of self-consistent two-component PBE0, in a triple-zeta basis with spin–orbit core potentials on heavy atoms. A light degenerate radical has its first-order lowering instead, and a free F, Cl or Br atom has its hydride's shift plus that lowering (an atom's from the DFT code's built-in PBE atom)."}, "check_against_measurements": "On 30 measured transition metals' bond enthalpies (nearly all to F, Cl or methyl, and none of them to Zr or Hf), ωB97M-V is off by a mean of 18 kJ/mol (4.8%), and passes the marks that were set beforehand. Its changes between like molecules are 23% off, and 47 of the 49 clear ones have the right sign. The other methods' mean errors are PBE0-D3(BJ) 3.7%, r²SCAN-D4 6.2%, ωB97M(2) 5.3%, CCSD(T) 3.8% on 25. CCSD(T)'s leaves out 1 case with a free Cu atom or opposed spins, withheld by a rule made after this check showed that such values can be far off.", "check_of_the_search": "Of 139 random reactions that were searched again, with 2.5 times the effort and other random starts, 0 of 263 species and 2 of 32 saddles came out over 4 kJ/mol lower. The largest fall in a barrier was 41 kJ/mol (13%). The reaction enthalpies moved by a mean of 0.1 kJ/mol (0.04%). That leaves out 1 whose repeat hadn't ended.", "products_less_reactants": {"enthalpy_at_298_K_kJ_per_mol": {"ωB97M-V": 358.4, "PBE0-D3(BJ)": 363.6, "r²SCAN-D4": 374.3, "ωB97M(2)": 367.4, "CCSD(T)": 362.4}, "agreement": "The 5 values agree on its sign. They span 16 kJ/mol, or 4% of ωB97M-V's.", "its_parts_kJ_per_mol": {"ωB97M-V electronic energy": 367.1, "spin–orbit shift": -5.1, "PBE0-D3(BJ) zero-point energy": -5.4, "heating to 298 K": 1.8}, "PBE0-D3(BJ)_entropy_at_298_K_J_per_mol_K": 133, "ωB97M-V_Gibbs_energy_at_1_bar_kJ_per_mol": {"298 K": 319, "500 K": 292, "700 K": 265}, "D3(BJ)_dispersion's_part_of_PBE0's_value_kJ_per_mol": 11.7}, "the_broken_bond_in_PBE0-D3(BJ)": {"ligand": "Cl", "distances_Å": {"Ta–Cl": 2.338}, "bond_order": 0.88, "relaxed_force_constant_N_per_m": 189, "ligand's_intrinsic_charge_e": -0.36, "ligand's_Bader_charge_e": -0.59, "electronic_energy_to_part_the_unrelaxed_fragments_kJ_per_mol": 469, "their_relaxation_afterwards_kJ_per_mol": {"the rest": -97, "the ligand": 0}}, "ceilings_on_the_rate": {"method": "A rough ceiling, as no path was searched: the equilibrium constant, times the rate at which the two products would rejoin if every collision of hard spheres 5 Å across did so, and at most kT/h. A barrier to rejoining, a change of spin or the need to line up makes the real rate lower, perhaps by powers of ten. It's the forward rate alone, in the high-pressure limit, so a small molecule at a reactor's pressure can be far slower, and a surface far faster. The rates aren't checked against measurements, and an error of 10 kJ/mol changes one 8-fold at 300 °C. The methods share their entropies, whose error can be tenfold too, and isn't in the spread.", "200 °C": {"log10_of_the_rate_per_s": {"ωB97M-V": -22.8, "PBE0-D3(BJ)": -23.4, "r²SCAN-D4": -24.5, "ωB97M(2)": -23.8, "CCSD(T)": -23.2}, "spread_across_methods_in_powers_of_ten": 1.8, "in_ωB97M-V": {"set_by": "the products' parting", "ΔH_kJ_per_mol": 358, "log10_of_the_prefactor_of_exp(−ΔH/RT)_per_s": 16.8}}, "300 °C": {"log10_of_the_rate_per_s": {"ωB97M-V": -15.9, "PBE0-D3(BJ)": -16.4, "r²SCAN-D4": -17.4, "ωB97M(2)": -16.7, "CCSD(T)": -16.3}, "spread_across_methods_in_powers_of_ten": 1.5, "in_ωB97M-V": {"set_by": "the products' parting", "ΔH_kJ_per_mol": 358, "log10_of_the_prefactor_of_exp(−ΔH/RT)_per_s": 16.7}}, "400 °C": {"log10_of_the_rate_per_s": {"ωB97M-V": -11.1, "PBE0-D3(BJ)": -11.5, "r²SCAN-D4": -12.3, "ωB97M(2)": -11.8, "CCSD(T)": -11.4}, "spread_across_methods_in_powers_of_ten": 1.2, "in_ωB97M-V": {"set_by": "the products' parting", "ΔH_kJ_per_mol": 358, "log10_of_the_prefactor_of_exp(−ΔH/RT)_per_s": 16.7}}}, "species": [{"species": "TaCl4(NEtMe)", "name": "tetrachloro(ethylmethylamido)tantalum", "formula": "C3H8Cl4NTa", "spin": "singlet", "starts_relaxed": {"by the learned potential": 32, "by DFT, until clearly higher": 2}, "in_PBE0-D3(BJ)": {"bonds_to_the_centre": [{"ligand": "Cl", "count": 2, "distances_Å": {"Ta–Cl": 2.338}, "bond_order": 0.88, "relaxed_force_constant_N_per_m": 189, "ligand's_intrinsic_charge_e": -0.36}, {"ligand": "Cl", "count": 2, "distances_Å": {"Ta–Cl": 2.309}, "bond_order": 0.95, "relaxed_force_constant_N_per_m": 190, "ligand's_intrinsic_charge_e": -0.32}, {"ligand": "NEtMe", "count": 1, "distances_Å": {"Ta–N": 1.899}, "bond_order": 1.25, "relaxed_force_constant_N_per_m": 440, "ligand's_intrinsic_charge_e": -0.02}], "angles_degrees": {"Cl–Ta–Cl": [87, 88, 142, 165], "Cl–Ta–N": [97, 109]}, "centre's_charge_e": {"intrinsic": 1.37, "Bader": 2.62}, "dipole_moment_D": 4.74, "highest_filled_level_eV": -7.98, "orbital_gap_eV": 5.05, "zero_point_energy_kJ_per_mol": 304.6, "entropy_at_298_K_J_per_mol_K": 505, "strongest_harmonic_infrared_bands_[cm⁻¹,km/mol]": [[356, 155], [383, 143], [918, 48], [1018, 85], [3036, 50]], "atoms_Å": "Ta 0.000 0.000 0.000; Cl -0.907 -2.127 0.344; Cl 1.806 -0.651 1.282; Cl -2.154 0.821 0.172; Cl 0.764 2.193 0.241; C -0.136 -2.141 -3.293; C -0.517 -0.761 -2.795; N 0.443 -0.215 -1.834; C 1.732 0.160 -2.388; H -0.055 -2.838 -2.458; H 0.809 -2.132 -3.836; H -0.906 -2.509 -3.972; H -0.595 -0.047 -3.624; H -1.499 -0.798 -2.319; H 2.371 0.590 -1.619; H 1.589 0.907 -3.175; H 2.239 -0.712 -2.808"}}, {"species": "TaCl3(NEtMe)", "name": "trichloro(ethylmethylamido)tantalum", "formula": "C3H8Cl3NTa", "spin": "doublet", "⟨S²⟩_in_ωB97M-V": 0.753, "starts_relaxed": {"by the learned potential": 24, "by DFT, until clearly higher": 3}, "in_PBE0-D3(BJ)": {"bonds_to_the_centre": [{"ligand": "Cl", "count": 1, "distances_Å": {"Ta–Cl": 2.285}, "bond_order": 1.03, "relaxed_force_constant_N_per_m": 261, "ligand's_intrinsic_charge_e": -0.32}, {"ligand": "Cl", "count": 2, "distances_Å": {"Ta–Cl": 2.303}, "bond_order": 0.94, "relaxed_force_constant_N_per_m": 243, "ligand's_intrinsic_charge_e": -0.37}, {"ligand": "NEtMe", "count": 1, "distances_Å": {"Ta–N": 1.918}, "bond_order": 1.19, "relaxed_force_constant_N_per_m": 417, "ligand's_intrinsic_charge_e": -0.1}], "angles_degrees": {"Cl–Ta–Cl": [103, 127], "Cl–Ta–N": [101, 124]}, "centre's_charge_e": {"intrinsic": 1.15, "Bader": 2.22}, "centre's_intrinsic_spin_population": 0.95, "dipole_moment_D": 4.09, "highest_filled_level_eV": -5.23, "orbital_gap_eV": 3.24, "zero_point_energy_kJ_per_mol": 299.2, "entropy_at_298_K_J_per_mol_K": 473, "strongest_harmonic_infrared_bands_[cm⁻¹,km/mol]": [[385, 166], [1284, 62], [3000, 65], [3060, 56], [3135, 43]], "atoms_Å": "Ta 0.000 0.000 0.000; Cl -0.784 -1.103 1.841; Cl -1.707 -0.247 -1.525; Cl 0.795 1.978 0.869; C 2.166 -2.634 0.184; C 2.434 -1.698 -0.971; N 1.508 -0.590 -1.028; C 1.748 0.327 -2.128; H 2.248 -2.118 1.143; H 1.167 -3.070 0.121; H 2.891 -3.449 0.176; H 3.454 -1.297 -0.902; H 2.380 -2.247 -1.921; H 2.739 0.785 -2.051; H 1.649 -0.181 -3.093; H 1.016 1.147 -2.123"}}, {"species": "Cl", "name": "chlorine atom", "formula": "Cl", "smiles": "[Cl]", "spin": "doublet", "⟨S²⟩_in_ωB97M-V": 0.752}], "run_times": ["search over shapes, conformers and spins, with the learned potential OrbMol-v2, 2 runs (16 to 17 atoms): 74 to 84 s each on 4 vCPUs (AMD EPYC, Intel Xeon).", "PBE0-D3(BJ) relaxations and vibrations, in the DFT code, 2 runs (16 to 17 atoms): 437 to 1,388 s each on 8 vCPUs (AMD EPYC).", "single points in four functionals, with PBE0's charges and bond orders, in the DFT code, 2 runs (16 to 17 atoms): 121 to 328 s each on 8 vCPUs (AMD EPYC).", "PBE0-D3(BJ) relaxations and vibrations, in the DFT code (1 atoms): 5 s on 4 vCPUs (Intel Xeon).", "single points in four functionals, with PBE0's charges and bond orders, in the DFT code (1 atoms): 7 s on 4 vCPUs (Intel Xeon).", "PBE0 single points without and with spin–orbit coupling, in the DFT code, 2 runs (16 to 17 atoms): 16 to 85 s each on 8 vCPUs (AMD EPYC).", "CCSD(T) in a triple-zeta basis, and MP2 in a quadruple-zeta one, in the DFT code (17 atoms): 723 s on 32 vCPUs (AMD EPYC).", "CCSD(T) in a triple-zeta basis, and MP2 in a quadruple-zeta one, in the DFT code (16 atoms): 71 s on one H200.", "PBE0 single points without and with spin–orbit coupling, in the DFT code (2 atoms): 3 s on 4 vCPUs (AMD EPYC).", "CCSD(T) in a triple-zeta basis, and MP2 in a quadruple-zeta one, in the DFT code (1 atoms): 4 s on 4 vCPUs (AMD EPYC).", "PBE0-D3(BJ) single points of the two unrelaxed fragments, in the DFT code (16 atoms): 23 s on 8 vCPUs (AMD EPYC)."]}